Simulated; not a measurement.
{"formula": "In3AlF6", "space_group": "Fm-3m", "property": "effective masses", "method": {"name": "r²SCAN without spin–orbit coupling or phonons, as the bare bands' conductivity masses, averaged over each edge's carriers at 300 K", "program": "The DFT code and BoltzTraP2 26.3.1", "known_error": "We have no test on bands as narrow as its holes', whose masses depend strongly on the functional, and whose real carriers often hop as small polarons, while in our tests the electrons' masses of 12 semiconductors were 8% off HSE06's."}, "notes": ["The distance to the next band is the least at one k-point, among the states within 0.1 eV of the edge.", "Spin–orbit coupling on its heavy atoms can change the masses markedly.", "The remaining notes are on the crystal's structure and ground state.", "The gap of a halide in r²SCAN is typically 25 to 35% too narrow, by our tests."], "structure": {"cell": {"a": 8.784}, "sites": [["In", "4a", 0, 0, 0], ["In", "8c", 0.25, 0.25, 0.25], ["Al", "4b", 0.5, 0.5, 0.5], ["F", "24e", 0.2937, 0, 0]], "relaxed_in": "r²SCAN", "starting_structure": "a calculated one from the Alexandria database"}, "values": {"electron_mass_mₑ": 0.53, "electron_density_of_states_mass_mₑ": 1.7, "effective_density_of_conduction_states_at_300_K_per_cm3": 5.7e+19, "conduction_bottom_at": "W", "distance_to_the_next_conduction_band_eV": 0.84, "hole_mass_mₑ": 8.7, "hole_density_of_states_mass_mₑ": 8.3, "effective_density_of_valence_states_at_300_K_per_cm3": 6e+20, "valence_top_at": "Γ", "distance_to_the_next_valence_band_eV": 1.52}, "ground_state": {"method": "r²SCAN", "program": "dft", "energy_above_hull_meV_per_atom": 113, "magnetic_order": "none"}, "run_times": {"this_property": ["r²SCAN single point with band energies, 3 runs (10 atoms, 4×4×4 k-mesh): from 4 s (bands at 20 k-points) to 23 s (bands at 102 k-points) on 4 vCPUs, summing to 40 s.", "r²SCAN single point with band energies, 2 runs (10 atoms, 4×4×4 k-mesh, bands at 320 k-points): 5 to 8 s each on 16 vCPUs (AMD EPYC).", "BoltzTraP2, band interpolation and Boltzmann transport (10 atoms, 2 bands, 181 irreducible k-points): 4 s on 4 vCPUs (AMD EPYC).", "Together these used 6.4 vCPU-minutes."]}}